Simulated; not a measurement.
{"formula": "V5W3O20", "space_group": "P1", "property": "infrared spectrum", "method": {"name": "r²SCAN+U (U = 1 eV on V and 3 eV on W), from the harmonic vibrations at Γ and the Born charges, with those charges from Berry phases, and with the electronic permittivity in HSE06", "program": "dft", "known_error": "In our tests of r²SCAN on 200 measured infrared and Raman lines of 41 crystals, half of the frequencies were within 1.6% and nine in ten within 7%, soft ones worst, but no intensity was compared with a measurement; none of those tests was on a magnet."}, "notes": ["In our tests HSE06's electronic permittivity was 5% below the measured one in MnO, and 7 to 25% below PBEsol+U's in four oxides.", "By symmetry, the optical modes are 81A, seen in both Raman and infrared spectra.", "Only a few kinds of bond are examined in naming a mode's motion, so it may also stretch others.", "The lines are at their harmonic, transverse frequencies. Stability away from Γ wasn't calculated. Intensities are areas, averaged over directions and for a mole of the formula as it's written. A relative one has the largest as 100. Only the main shares of the kinetic energy are given.", "The values leave out spin–orbit coupling.", "The remaining notes are on the crystal's structure and ground state.", "r²SCAN+U can choose the wrong magnetic order, or give one to a crystal that really has none.", "A U can give moments to a compound with one d electron that really has none, as it does the metal SrVO₃, and VO₂, whose ions really pair."], "caution": "The crystal's structure or ground state is in some doubt; see the notes after the results.", "values": {"infrared_active_lines": 81, "strongest_line_cm-1": 596, "its_intensity_km_per_mol": 4773, "total_intensity_km_per_mol": 36953, "highest_polar_longitudinal_frequency_cm-1": 1062, "lines": [{"frequency_cm-1": 45, "symmetry": "A", "relative_intensity": 0, "raman_active": true, "kinetic_energy": "W 57%, O 23%, V 20%"}, {"frequency_cm-1": 70, "symmetry": "A", "relative_intensity": 0, "raman_active": true, "kinetic_energy": "W 69%, O 20%"}, {"frequency_cm-1": 89, "symmetry": "A", "relative_intensity": 0, "raman_active": true, "kinetic_energy": "W 73%, O 17%"}, {"frequency_cm-1": 103, "symmetry": "A", "relative_intensity": 0, "raman_active": true, "kinetic_energy": "W 52%, O 26%, V 22%"}, {"frequency_cm-1": 114, "symmetry": "A", "relative_intensity": 5, "raman_active": true, "kinetic_energy": "O 38%, V 33%, W 29%"}, {"frequency_cm-1": 119, "symmetry": "A", "relative_intensity": 0, "raman_active": true, "kinetic_energy": "W 46%, V 28%, O 26%"}, {"frequency_cm-1": 123, "symmetry": "A", "relative_intensity": 6, "raman_active": true, "kinetic_energy": "V 43%, O 30%, W 27%"}, {"frequency_cm-1": 140, "symmetry": "A", "relative_intensity": 0, "raman_active": true, "kinetic_energy": "V 37%, W 32%, O 31%"}, {"frequency_cm-1": 151, "symmetry": "A", "relative_intensity": 1, "raman_active": true, "kinetic_energy": "W 37%, V 33%, O 30%"}, {"frequency_cm-1": 157, "symmetry": "A", "relative_intensity": 0, "raman_active": true, "kinetic_energy": "O 39%, V 33%, W 29%"}, {"frequency_cm-1": 162, "symmetry": "A", "relative_intensity": 0, "raman_active": true, "kinetic_energy": "V 44%, O 38%, W 18%"}, {"frequency_cm-1": 171, "symmetry": "A", "relative_intensity": 0, "raman_active": true, "kinetic_energy": "O 51%, V 42%"}, {"frequency_cm-1": 185, "symmetry": "A", "relative_intensity": 0, "raman_active": true, "kinetic_energy": "V 54%, O 42%"}, {"frequency_cm-1": 186, "symmetry": "A", "relative_intensity": 0, "raman_active": true, "kinetic_energy": "O 46%, V 33%, W 21%"}, {"frequency_cm-1": 201, "symmetry": "A", "relative_intensity": 3, "raman_active": true, "kinetic_energy": "O 62%, V 25%"}, {"frequency_cm-1": 204, "symmetry": "A", "relative_intensity": 0, "raman_active": true, "kinetic_energy": "O 74%"}, {"frequency_cm-1": 220, "symmetry": "A", "relative_intensity": 1, "raman_active": true, "kinetic_energy": "O 74%, V 20%"}, {"frequency_cm-1": 223, "symmetry": "A", "relative_intensity": 3, "raman_active": true, "kinetic_energy": "O 82%"}, {"frequency_cm-1": 227, "symmetry": "A", "relative_intensity": 4, "raman_active": true, "kinetic_energy": "O 83%"}, {"frequency_cm-1": 231, "symmetry": "A", "relative_intensity": 0, "raman_active": true, "kinetic_energy": "O 88%"}, {"frequency_cm-1": 234, "symmetry": "A", "relative_intensity": 0, "raman_active": true, "kinetic_energy": "O 82%"}, {"frequency_cm-1": 240, "symmetry": "A", "relative_intensity": 1, "raman_active": true, "kinetic_energy": "O 86%"}, {"frequency_cm-1": 246, "symmetry": "A", "relative_intensity": 1, "raman_active": true, "kinetic_energy": "O 83%"}, {"frequency_cm-1": 248, "symmetry": "A", "relative_intensity": 7, "raman_active": true, "kinetic_energy": "O 82%"}, {"frequency_cm-1": 252, "symmetry": "A", "relative_intensity": 2, "raman_active": true, "kinetic_energy": "O 83%"}, {"frequency_cm-1": 259, "symmetry": "A", "relative_intensity": 1, "raman_active": true, "kinetic_energy": "O 87%"}, {"frequency_cm-1": 265, "symmetry": "A", "relative_intensity": 20, "raman_active": true, "kinetic_energy": "O 83%, V 16%"}, {"frequency_cm-1": 267, "symmetry": "A", "relative_intensity": 7, "raman_active": true, "kinetic_energy": "O 83%"}, {"frequency_cm-1": 280, "symmetry": "A", "relative_intensity": 2, "raman_active": true, "kinetic_energy": "O 90%"}, {"frequency_cm-1": 283, "symmetry": "A", "relative_intensity": 2, "raman_active": true, "kinetic_energy": "O 80%, V 19%"}, {"frequency_cm-1": 296, "symmetry": "A", "relative_intensity": 5, "raman_active": true, "kinetic_energy": "O 78%, V 19%"}, {"frequency_cm-1": 302, "symmetry": "A", "relative_intensity": 4, "raman_active": true, "kinetic_energy": "O 81%"}, {"frequency_cm-1": 313, "symmetry": "A", "relative_intensity": 6, "raman_active": true, "kinetic_energy": "O 86%"}, {"frequency_cm-1": 321, "symmetry": "A", "relative_intensity": 2, "raman_active": true, "kinetic_energy": "O 81%"}, {"frequency_cm-1": 323, "symmetry": "A", "relative_intensity": 13, "raman_active": true, "kinetic_energy": "O 78%, V 21%"}, {"frequency_cm-1": 326, "symmetry": "A", "relative_intensity": 9, "raman_active": true, "kinetic_energy": "O 87%"}, {"frequency_cm-1": 330, "symmetry": "A", "relative_intensity": 0, "raman_active": true, "kinetic_energy": "O 89%"}, {"frequency_cm-1": 333, "symmetry": "A", "relative_intensity": 9, "raman_active": true, "kinetic_energy": "O 85%"}, {"frequency_cm-1": 335, "symmetry": "A", "relative_intensity": 1, "raman_active": true, "kinetic_energy": "O 90%"}, {"frequency_cm-1": 339, "symmetry": "A", "relative_intensity": 6, "raman_active": true, "kinetic_energy": "O 86%"}, {"frequency_cm-1": 345, "symmetry": "A", "relative_intensity": 2, "raman_active": true, "kinetic_energy": "O 88%"}, {"frequency_cm-1": 346, "symmetry": "A", "relative_intensity": 1, "raman_active": true, "kinetic_energy": "O 81%, V 16%"}, {"frequency_cm-1": 349, "symmetry": "A", "relative_intensity": 1, "raman_active": true, "kinetic_energy": "O 88%"}, {"frequency_cm-1": 352, "symmetry": "A", "relative_intensity": 4, "raman_active": true, "kinetic_energy": "O 77%, V 21%"}, {"frequency_cm-1": 362, "symmetry": "A", "relative_intensity": 7, "raman_active": true, "kinetic_energy": "O 80%, V 18%"}, {"frequency_cm-1": 368, "symmetry": "A", "relative_intensity": 2, "raman_active": true, "kinetic_energy": "O 49%, V 42%"}, {"frequency_cm-1": 373, "symmetry": "A", "relative_intensity": 0, "raman_active": true, "kinetic_energy": "O 63%, V 31%"}, {"frequency_cm-1": 383, "symmetry": "A", "relative_intensity": 16, "raman_active": true, "kinetic_energy": "O 76%, V 18%"}, {"frequency_cm-1": 394, "symmetry": "A", "relative_intensity": 8, "raman_active": true, "kinetic_energy": "O 62%, V 34%"}, {"frequency_cm-1": 398, "symmetry": "A", "relative_intensity": 12, "raman_active": true, "kinetic_energy": "O 79%, V 18%"}, {"frequency_cm-1": 407, "symmetry": "A", "relative_intensity": 4, "raman_active": true, "kinetic_energy": "O 56%, V 36%"}, {"frequency_cm-1": 413, "symmetry": "A", "relative_intensity": 4, "raman_active": true, "kinetic_energy": "O 74%, V 24%"}, {"frequency_cm-1": 415, "symmetry": "A", "relative_intensity": 5, "raman_active": true, "kinetic_energy": "V 46%, O 43%"}, {"frequency_cm-1": 436, "symmetry": "A", "relative_intensity": 5, "raman_active": true, "kinetic_energy": "O 58%, V 33%"}, {"frequency_cm-1": 438, "symmetry": "A", "relative_intensity": 6, "raman_active": true, "kinetic_energy": "O 53%, V 43%"}, {"frequency_cm-1": 444, "symmetry": "A", "relative_intensity": 3, "raman_active": true, "kinetic_energy": "O 72%, V 21%"}, {"frequency_cm-1": 480, "symmetry": "A", "relative_intensity": 40, "raman_active": true, "kinetic_energy": "O 77%, V 19%"}, {"frequency_cm-1": 496, "symmetry": "A", "relative_intensity": 54, "raman_active": true, "kinetic_energy": "O 89%"}, {"frequency_cm-1": 500, "symmetry": "A", "relative_intensity": 42, "raman_active": true, "kinetic_energy": "O 94%"}, {"frequency_cm-1": 520, "symmetry": "A", "relative_intensity": 19, "raman_active": true, "kinetic_energy": "O 85%"}, {"frequency_cm-1": 531, "symmetry": "A", "relative_intensity": 11, "raman_active": true, "kinetic_energy": "O 71%, V 27%"}, {"frequency_cm-1": 596, "symmetry": "A", "relative_intensity": 100, "raman_active": true, "kinetic_energy": "O 91%"}, {"frequency_cm-1": 625, "symmetry": "A", "relative_intensity": 17, "raman_active": true, "kinetic_energy": "O 87%"}, {"frequency_cm-1": 642, "symmetry": "A", "relative_intensity": 7, "raman_active": true, "kinetic_energy": "O 97%"}, {"frequency_cm-1": 676, "symmetry": "A", "relative_intensity": 6, "raman_active": true, "kinetic_energy": "O 92%", "motion": "stretches V–O"}, {"frequency_cm-1": 721, "symmetry": "A", "relative_intensity": 0, "raman_active": true, "kinetic_energy": "O 97%"}, {"frequency_cm-1": 745, "symmetry": "A", "relative_intensity": 8, "raman_active": true, "kinetic_energy": "O 93%"}, {"frequency_cm-1": 799, "symmetry": "A", "relative_intensity": 5, "raman_active": true, "kinetic_energy": "O 96%"}, {"frequency_cm-1": 804, "symmetry": "A", "relative_intensity": 79, "raman_active": true, "kinetic_energy": "O 95%"}, {"frequency_cm-1": 805, "symmetry": "A", "relative_intensity": 4, "raman_active": true, "kinetic_energy": "O 95%"}, {"frequency_cm-1": 814, "symmetry": "A", "relative_intensity": 16, "raman_active": true, "kinetic_energy": "O 92%"}, {"frequency_cm-1": 823, "symmetry": "A", "relative_intensity": 14, "raman_active": true, "kinetic_energy": "O 95%"}, {"frequency_cm-1": 833, "symmetry": "A", "relative_intensity": 5, "raman_active": true, "kinetic_energy": "O 83%, V 16%", "motion": "stretches V–O"}, {"frequency_cm-1": 906, "symmetry": "A", "relative_intensity": 16, "raman_active": true, "kinetic_energy": "O 95%"}, {"frequency_cm-1": 912, "symmetry": "A", "relative_intensity": 45, "raman_active": true, "kinetic_energy": "O 81%, V 19%", "motion": "stretches V–O"}, {"frequency_cm-1": 916, "symmetry": "A", "relative_intensity": 12, "raman_active": true, "kinetic_energy": "O 79%, V 21%", "motion": "stretches V–O"}, {"frequency_cm-1": 922, "symmetry": "A", "relative_intensity": 20, "raman_active": true, "kinetic_energy": "O 79%, V 21%", "motion": "stretches V–O"}, {"frequency_cm-1": 928, "symmetry": "A", "relative_intensity": 16, "raman_active": true, "kinetic_energy": "O 91%"}, {"frequency_cm-1": 930, "symmetry": "A", "relative_intensity": 10, "raman_active": true, "kinetic_energy": "O 86%", "motion": "stretches V–O"}, {"frequency_cm-1": 967, "symmetry": "A", "relative_intensity": 5, "raman_active": true, "kinetic_energy": "O 95%"}, {"frequency_cm-1": 969, "symmetry": "A", "relative_intensity": 15, "raman_active": true, "kinetic_energy": "O 78%, V 22%", "motion": "stretches V–O"}]}, "structure": {"cell": {"a": 3.942, "b": 7.429, "c": 12.673, "alpha": 73.14, "beta": 89.31, "gamma": 89.91}, "sites": [["V", "1a", 0, 0, 0], ["V", "1a", 0.0118, 0.5112, 0.9829], ["V", "1a", 0.0206, 0.0081, 0.4862], ["V", "1a", 0.8245, 0.3417, 0.8028], ["V", "1a", 0.8318, 0.8564, 0.2914], ["W", "1a", 0.8414, 0.8564, 0.7863], ["W", "1a", 0.8494, 0.3599, 0.2839], ["W", "1a", 0.9937, 0.5047, 0.5007], ["O", "1a", 0.3986, 0.8546, 0.7892], ["O", "1a", 0.4048, 0.3576, 0.2916], ["O", "1a", 0.4067, 0.0088, 0.9874], ["O", "1a", 0.4238, 0.3529, 0.7936], ["O", "1a", 0.4251, 0.857, 0.29], ["O", "1a", 0.4179, 0.507, 0.9887], ["O", "1a", 0.4264, 0.0067, 0.4909], ["O", "1a", 0.438, 0.5054, 0.4963], ["O", "1a", 0.9097, 0.0988, 0.8083], ["O", "1a", 0.9094, 0.2671, 0.9533], ["O", "1a", 0.915, 0.5886, 0.8207], ["O", "1a", 0.9122, 0.4328, 0.1404], ["O", "1a", 0.9168, 0.7842, 0.9524], ["O", "1a", 0.9157, 0.9225, 0.6413], ["O", "1a", 0.9227, 0.7666, 0.4573], ["O", "1a", 0.9228, 0.2787, 0.4628], ["O", "1a", 0.9239, 0.5837, 0.3253], ["O", "1a", 0.9273, 0.4377, 0.6468], ["O", "1a", 0.9268, 0.9329, 0.1365], ["O", "1a", 0.926, 0.0974, 0.3239]], "relaxed_in": "r²SCAN+U (U = 1 eV on V and 3 eV on W)", "starting_structure": "a calculated one from the Alexandria database"}, "ground_state": {"method": "r²SCAN+U", "program": "dft", "energy_above_hull_meV_per_atom": 26, "magnetic_order": "ferromagnetic", "kind_of_order_is_decided_in_this_method": false}, "notes_on_the_results": {"notes": ["The Born charges, as means over directions and each element's atoms, are 4.70 for V, 6.86 for W and −2.20 for O. A line's dipole needn't follow from the mean Born charges, since their principal values run from 3.66 to 7.45 for V, from 5.42 to 8.37 for W and from −6.13 to −0.54 for O.", "The remaining notes are on the crystal's structure and ground state.", "The magnetic order is undecided, since the lowest states are too close to rank with confidence.", "The gap depends on the order: in r²SCAN+U and on the same k-points, another state, with opposed spins and no net moment, has a gap that is 0.13 eV wider."]}, "run_times": {"this_property": ["r²SCAN+U finite-difference Γ-point phonons with their ground state (28 atoms, 140 k-points, spin-polarised): 84 min on 16 vCPUs (AMD EPYC).", "r²SCAN+U single point with Berry-phase polarisation, 169 runs (28 atoms, 150 k-points, spin-polarised): 57 s to 4.8 min each on 16 vCPUs, summing to 5.4 h.", "HSE06 single point (28 atoms, 30 k-points, spin-polarised): 15 min on 16 vCPUs (AMD EPYC).", "HSE06 DFPT permittivity and Born charges with their ground state (28 atoms, 30 k-points, further k-points of its own for the field's response, spin-polarised): 13 min on 32 vCPUs (AMD EPYC).", "Together these used 120 vCPU-hours."]}}